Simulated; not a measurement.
{"material": "amorphous SiO₂/largely crystalline HfO₂ with an oxide layer of 75% Ac and 25% Eu", "family": "dipole layers between amorphous silica and largely crystalline hafnia", "design": {"dopant": "Eu", "codopant": "Ac", "share": 75}, "added_cations_1e14_per_cm2": {"Ac": 5.44, "Eu": 1.81}, "method": "Learned potentials made this structure. NEP89 quenched the two films, and PET-MAD relaxed them, and then, with every mass set to 25 u, melted the middle of the stack at 5000 K, held it at 3200 K for 4.5 ps, cooled it to 1400 K in 9 ps and then to 100 K, and relaxed it. r²SCAN in VASP at 420 eV (PAW, Γ point, dipole correction) then relaxed it for up to 12 steps, towards 0.12 eV/Å. Atoms tagged 0 stayed where the potentials put them, and those tagged 2 moved as one body. A threshold shift is the vacuum step of a blank, which is the same stack with a layer of HfO₂, less this stack's. The learned potential is poor for open 4f shells, so it melted Y in place of Eu, and only the DFT relaxation tells the two apart. There Eu is trivalent, with its 4f electrons held in the core, so their levels are left out of the gap. Our DFT code has no PAW file of Eu, Gd or Yb with 4f in the core, so VASP calculated these cells. The undoped ones are our DFT code's.", "check_against_measurements": "This method missed its check: for six elements, differences between mean shifts were 0.32 V off, where 0.25 was allowed and predicting no change gives 0.44. That supports a large change's direction, and not its size. The other quantities are unchecked. No measured shift was compared for Ac. No measured shift was compared for Eu.", "limits": "There is no silicon channel, gate metal or fixed charge, and the layer was put at the interface by hand. The potentials have no explicit long-range electrostatics. PET-MAD's energies favour large dipoles more than r²SCAN's do, so it probably exaggerates differences between layers. The slab's free faces can set its gap. The melt's height is fixed by an assumed volume for each oxide, which the added thickness mostly repeats.", "note": "This is one small glass. Its step scatters from glass to glass by 0.6 to 1.2 V, depending on the layer, so only the mean of many is a prediction. A state's shares are of its weight inside VASP's PAW spheres, and another division would give other shares.", "zero_of_the_shifts": "The blank only adds HfO₂ to HfO₂, which should shift nothing, yet its vacuum step lies 0.26 ± 0.05 V from that of the stack with no layer, for an unknown cause. So the zero of these shifts is unsure by about that much, and those from the blank were mostly more negative than the measured ones.", "threshold_shift_of_all_cells_V": {"mean": -0.591, "standard_error": 0.068, "cells": 127, "mean_from_the_stack_with_no_layer": -0.326}, "r2SCAN": {"vacuum_step_hafnia_less_silica_eV": -1.042, "slab_gap_eV": 4.169, "highest_filled_state_shares": {"Si": 0.0, "O": 0.88, "Hf": 0.06, "Eu": 0.04, "Ac": 0.01}, "lowest_empty_state_shares": {"Si": 0.0, "O": 0.15, "Hf": 0.85, "Eu": 0.0, "Ac": 0.0}, "threshold_shift_V": -0.486, "largest_force_left_eV_per_angstrom": 0.083, "dopants": {"Ac": {"effective_coordination_number": 5.74, "oxygen_bond_angstrom": 2.549, "share_of_its_oxygens_on_Si": 0.35, "share_of_its_oxygens_on_Hf": 0.71}, "Eu": {"effective_coordination_number": 5.85, "oxygen_bond_angstrom": 2.343, "share_of_its_oxygens_on_Si": 0.33, "share_of_its_oxygens_on_Hf": 0.67}}, "Si_O_Si_bridges": 41, "oxygens_on_one_Si": 14, "O_O_bonds": 0}, "structure_from_the_learned_potentials": {"cell_angstrom": [10.5, 10.5, 30.0], "elements": "Si O O O O O O O O O Si O Si O O Si Si Si O O O O Si O O O O O Si O O Si O O O Si Si O O O O O O O O Si O Si O O Si Si Si O Si Si Si Si O O Si O O Si O O O Si O O Si O O O Hf Hf Hf O O Hf Hf O O O O Hf O O O Hf O O Hf O O O Hf O O Hf Hf Hf O Hf O O O O Hf O Hf O O O Hf Hf O O O O Hf O Hf O Hf O O O O Hf O O O O O O O Hf O O O O Hf Hf O Eu O Ac O O O O O Ac O Eu O Ac O Ac O Ac Ac O", "tags": "10111111100010110000100100100100111111000100100010111111100011001100011121121111111122221112121212122121122122222111212221212212122211211121122211111111111111111111", "positions_angstrom": [[6.245, 4.415, 12.117], [1.604, 3.578, 8.7], [9.081, 1.651, 9.636], [0.938, 2.332, 10.895], [6.463, 5.599, 13.249], [7.87, 9.772, 9.986], [7.625, 3.534, 12.062], [5.666, 4.961, 10.695], [6.828, 1.19, 11.505], [5.848, 6.997, 9.063], [1.526, 3.075, 7.167], [8.261, 9.441, 5.436], [7.855, 1.96, 12.49], [1.726, 1.472, 7.102], [9.56, 7.384, 12.047], [2.648, 7.246, 13.805], [8.939, 3.014, 6.082], [4.393, 4.19, 7.109], [9.164, 0.213, 7.559], [5.529, 4.785, 6.051], [3.286, 1.614, 9.815], [5.599, 0.946, 6.265], [9.341, 0.075, 5.942], [1.326, 7.338, 14.738], [7.541, 5.536, 7.621], [2.897, 3.779, 6.504], [5.969, 6.182, 16.003], [0.413, 10.182, 5.68], [8.28, 0.438, 8.88], [6.427, 3.645, 15.832], [4.138, 5.215, 8.342], [7.196, 8.347, 6.068], [2.757, 4.107, 10.942], [6.801, 9.236, 12.404], [0.274, 10.408, 10.361], [10.184, 1.349, 10.779], [1.189, 9.35, 9.527], [1.198, 3.211, 15.808], [1.435, 9.415, 7.92], [3.192, 10.084, 6.032], [8.231, 4.339, 5.379], [9.396, 1.442, 12.207], [5.116, 2.912, 7.805], [6.744, 0.899, 8.595], [8.582, 6.679, 9.699], [7.1, 5.345, 6.061], [7.702, 2.66, 7.106], [7.386, 6.855, 8.564], [2.673, 9.559, 10.152], [7.171, 6.848, 5.381], [2.209, 2.863, 10.052], [4.784, 5.9, 9.657], [4.976, 7.446, 15.642], [0.669, 5.749, 10.659], [3.877, 0.048, 9.702], [9.982, 6.941, 10.568], [6.688, 10.124, 11.08], [1.708, 10.411, 6.663], [7.702, 8.119, 7.598], [9.097, 1.572, 5.291], [2.528, 2.293, 15.676], [2.365, 6.185, 12.631], [4.488, 10.1, 8.261], [6.295, 1.896, 7.403], [0.393, 7.992, 9.727], [3.987, 8.05, 16.698], [5.653, 8.899, 6.086], [4.717, 10.113, 6.651], [10.487, 3.394, 6.593], [9.784, 8.043, 18.389], [2.24, 5.658, 11.098], [3.455, 6.516, 10.376], [4.666, 6.041, 24.709], [0.829, 4.126, 18.714], [5.136, 4.613, 14.658], [6.105, 9.544, 23.183], [7.083, 0.881, 19.575], [2.49, 1.017, 14.675], [4.659, 7.844, 19.424], [9.657, 9.823, 17.293], [1.83, 4.159, 20.472], [0.597, 9.528, 21.098], [0.623, 2.606, 21.088], [4.809, 0.944, 18.946], [2.224, 6.043, 24.658], [0.854, 2.544, 23.177], [9.916, 9.543, 24.709], [4.99, 0.794, 22.891], [1.816, 7.657, 19.233], [4.983, 4.247, 20.343], [0.279, 0.807, 18.66], [10.239, 7.794, 22.895], [4.201, 0.876, 20.899], [4.991, 7.792, 22.896], [8.619, 9.96, 20.16], [10.24, 4.294, 22.893], [10.486, 7.785, 20.3], [2.224, 2.544, 24.651], [3.412, 5.517, 20.59], [8.77, 4.292, 24.286], [6.107, 2.543, 23.187], [4.892, 2.395, 17.409], [9.916, 6.043, 24.709], [3.226, 7.581, 20.628], [5.949, 2.476, 20.995], [4.99, 4.292, 22.895], [2.266, 0.791, 22.695], [5.132, 3.548, 12.968], [0.855, 6.044, 23.183], [2.224, 9.547, 24.656], [3.518, 4.291, 24.283], [7.475, 2.546, 24.665], [7.518, 4.289, 22.702], [4.791, 4.13, 18.421], [0.227, 2.567, 17.428], [7.662, 5.019, 16.809], [7.518, 0.798, 22.702], [7.762, 10.409, 17.76], [7.517, 7.793, 22.701], [4.665, 9.542, 24.707], [3.518, 0.791, 24.281], [3.363, 2.799, 20.548], [6.104, 6.042, 23.185], [8.882, 6.79, 20.68], [3.519, 7.792, 24.284], [7.475, 9.546, 24.656], [3.201, 9.735, 20.576], [2.268, 4.295, 22.697], [9.436, 9.03, 15.417], [8.769, 7.792, 24.285], [9.918, 2.542, 24.706], [10.239, 0.792, 22.891], [7.606, 5.62, 18.614], [8.611, 2.066, 20.126], [4.665, 2.54, 24.709], [2.772, 1.76, 17.229], [9.896, 1.074, 16.228], [10.093, 0.762, 20.558], [7.475, 6.044, 24.658], [1.174, 9.28, 16.741], [0.823, 5.955, 21.045], [2.267, 7.793, 22.701], [0.855, 9.543, 23.181], [8.77, 0.793, 24.286], [6.787, 2.318, 18.12], [7.676, 1.645, 16.149], [2.974, 8.822, 13.58], [0.564, 6.626, 16.863], [3.802, 3.317, 15.505], [5.953, 10.096, 20.894], [5.425, 0.996, 15.992], [7.416, 1.536, 13.971], [8.956, 6.128, 15.855], [6.982, 7.849, 19.786], [5.824, 8.539, 14.834], [1.038, 9.688, 14.679], [6.199, 5.734, 21.02], [4.98, 0.086, 13.85], [5.07, 10.178, 10.745], [3.128, 9.719, 18.06], [3.956, 6.51, 14.599], [8.668, 4.467, 20.503], [8.046, 7.629, 13.811], [9.007, 3.483, 17.077]]}, "structure_after_r2SCAN": {"cell_angstrom": [10.5, 10.5, 30.0], "elements": "Si O O O O O O O O O Si O Si O O Si Si Si O O O O Si O O O O O Si O O Si O O O Si Si O O O O O O O O Si O Si O O Si Si Si O Si Si Si Si O O Si O O Si O O O Si O O Si O O O Hf Hf Hf O O Hf Hf O O O O Hf O O O Hf O O Hf O O O Hf O O Hf Hf Hf O Hf O O O O Hf O Hf O O O Hf Hf O O O O Hf O Hf O Hf O O O O Hf O O O O O O O Hf O O O O Hf Hf O Eu O Ac O O O O O Ac O Eu O Ac O Ac O Ac Ac O", "tags": "10111111100010110000100100100100111111000100100010111111100011001100011121121111111122221112121212122121122122222111212221212212122211211121122211111111111111111111", "positions_angstrom": [[6.235, 4.382, 12.073], [1.604, 3.578, 8.7], [9.077, 1.663, 9.619], [0.925, 2.332, 10.892], [6.466, 5.557, 13.202], [7.873, 9.747, 9.954], [7.618, 3.508, 11.996], [5.665, 4.946, 10.652], [6.845, 1.163, 11.418], [5.848, 6.997, 9.063], [1.526, 3.075, 7.167], [8.261, 9.441, 5.436], [7.826, 1.941, 12.441], [1.726, 1.472, 7.102], [9.562, 7.363, 12.046], [2.592, 7.249, 13.76], [8.939, 3.014, 6.082], [4.393, 4.19, 7.109], [9.164, 0.213, 7.559], [5.529, 4.785, 6.051], [3.27, 1.599, 9.823], [5.599, 0.946, 6.265], [9.341, 0.075, 5.942], [1.272, 7.328, 14.698], [7.541, 5.536, 7.621], [2.897, 3.779, 6.504], [5.927, 6.15, 15.931], [0.413, 10.182, 5.68], [8.28, 0.438, 8.88], [6.395, 3.64, 15.782], [4.138, 5.215, 8.342], [7.196, 8.347, 6.068], [2.748, 4.106, 10.936], [6.796, 9.217, 12.395], [0.262, 10.418, 10.335], [10.17, 1.354, 10.772], [1.175, 9.343, 9.528], [1.149, 3.26, 15.669], [1.435, 9.415, 7.92], [3.192, 10.084, 6.032], [8.231, 4.339, 5.379], [9.379, 1.42, 12.196], [5.116, 2.912, 7.805], [6.744, 0.899, 8.595], [8.579, 6.677, 9.681], [7.1, 5.345, 6.061], [7.702, 2.66, 7.106], [7.386, 6.855, 8.564], [2.661, 9.548, 10.15], [7.171, 6.848, 5.381], [2.202, 2.858, 10.058], [4.778, 5.904, 9.656], [4.882, 7.38, 15.586], [0.647, 5.727, 10.588], [3.872, 0.033, 9.707], [9.969, 6.929, 10.568], [6.691, 10.083, 11.064], [1.708, 10.411, 6.663], [7.702, 8.119, 7.598], [9.097, 1.572, 5.291], [2.49, 2.354, 15.583], [2.283, 6.213, 12.571], [4.488, 10.1, 8.261], [6.295, 1.896, 7.403], [0.38, 7.994, 9.735], [3.786, 7.846, 16.62], [5.653, 8.899, 6.086], [4.717, 10.113, 6.651], [10.487, 3.394, 6.593], [9.744, 8.117, 18.39], [2.209, 5.657, 11.06], [3.438, 6.512, 10.35], [4.566, 6.168, 24.611], [0.863, 4.214, 18.583], [5.13, 4.599, 14.59], [6.005, 9.671, 23.084], [7.021, 0.971, 19.556], [2.485, 1.055, 14.608], [4.618, 8.007, 19.294], [9.648, 9.864, 17.279], [1.774, 4.277, 20.376], [0.505, 9.648, 21.034], [0.533, 2.738, 21.0], [4.717, 1.075, 18.895], [2.125, 6.17, 24.56], [0.755, 2.67, 23.079], [9.817, 9.67, 24.611], [4.89, 0.921, 22.793], [1.779, 7.744, 19.244], [4.906, 4.37, 20.287], [0.185, 0.898, 18.609], [10.139, 7.92, 22.796], [4.111, 0.994, 20.808], [4.892, 7.919, 22.798], [8.534, 10.078, 20.152], [10.141, 4.421, 22.795], [10.45, 7.872, 20.277], [2.125, 2.67, 24.552], [3.325, 5.641, 20.473], [8.671, 4.419, 24.188], [6.008, 2.67, 23.089], [4.853, 2.473, 17.348], [9.817, 6.17, 24.611], [3.249, 7.718, 20.551], [5.871, 2.602, 20.934], [4.891, 4.419, 22.797], [2.166, 0.918, 22.597], [5.111, 3.517, 12.901], [0.756, 6.171, 23.085], [2.125, 9.674, 24.558], [3.419, 4.418, 24.185], [7.376, 2.673, 24.567], [7.419, 4.416, 22.604], [4.719, 4.201, 18.375], [0.247, 2.598, 17.33], [7.642, 5.005, 16.773], [7.418, 0.925, 22.604], [7.744, 10.446, 17.763], [7.418, 7.92, 22.603], [4.566, 9.669, 24.608], [3.419, 0.918, 24.183], [3.301, 2.932, 20.53], [6.005, 6.169, 23.087], [8.829, 6.894, 20.646], [3.42, 7.918, 24.186], [7.375, 9.673, 24.558], [3.132, 9.854, 20.476], [2.169, 4.422, 22.598], [9.343, 9.104, 15.425], [8.67, 7.919, 24.187], [9.819, 2.668, 24.608], [10.139, 0.919, 22.793], [7.546, 5.649, 18.558], [8.52, 2.147, 20.12], [4.566, 2.667, 24.611], [2.677, 1.848, 17.158], [9.958, 1.085, 16.152], [10.015, 0.876, 20.495], [7.376, 6.171, 24.56], [1.136, 9.304, 16.723], [0.716, 6.006, 20.968], [2.168, 7.92, 22.602], [0.756, 9.67, 23.083], [8.671, 0.919, 24.187], [6.72, 2.371, 18.074], [7.66, 1.628, 16.111], [2.934, 8.821, 13.542], [0.666, 6.646, 16.886], [3.775, 3.37, 15.443], [5.861, 10.212, 20.841], [5.324, 0.988, 16.016], [7.34, 1.522, 13.904], [8.937, 6.14, 15.889], [6.996, 7.939, 19.641], [5.739, 8.532, 14.871], [0.942, 9.751, 14.622], [6.057, 5.898, 20.962], [4.929, 0.087, 13.813], [5.068, 10.147, 10.728], [3.21, 9.755, 17.906], [3.931, 6.471, 14.47], [8.663, 4.553, 20.434], [8.028, 7.577, 13.875], [8.999, 3.487, 17.052]]}, "run_times": ["melt and quench of 2 cells with the learned potential PET-MAD, 64 runs (164 atoms): 3,180 to 7,196 s each on 4 vCPUs (AMD EPYC).", "r²SCAN relaxation in VASP, 128 runs (164 atoms): 1,221 to 12,076 s each on 16 vCPUs (AMD EPYC, Intel Xeon).", "HSE06 single point in VASP, 4 runs (164 atoms): 1,514 to 2,201 s each on 16 vCPUs (AMD EPYC)."]}